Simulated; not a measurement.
{"formula": "Zr2V6Sb9", "space_group": "P4/nmm", "property": "orbital make-up of the electronic states", "method": {"name": "r²SCAN, with Löwdin's projections of the states", "program": "our DFT code", "known_error": "In our tests on 61 crystals, our DFT code and VASP agreed within 0.05 eV on a centre and 1 point on a share nine times in ten, but another choice of orbitals often changes a share by 10 to 60% of itself, and typically moves a centre by 0.1 eV, or by 0.3 for an early metal's d and 0.7 for a metal's p."}, "notes": ["Our DFT code projects the states on free atoms' orbitals, made orthogonal by Löwdin's method, and our own script averages over energy, so counts and shares are approximate.", "A shell's centre is the mean energy of the middle 80% of its filled states, over all its element's atoms, and its marks are the means around their 10% and 90% points. Its count includes its share of the bonds, so a formally empty shell has one too.", "Energies are from the Fermi level, and states are counted down to −17 eV. A shell may have gaps between its marks, so its centre is a mean and needn't be a level. Weight in a distant band can pull a mark far out, and the centre too.", "Densities of states are of both spins, and are converged to about 5%, except beside narrow peaks and in dips. Those at the Fermi level are averaged over about 0.1 eV, so beside a steep edge they take in its tail.", "The rest of the states lies in shells that aren't named, such as most elements' outer s, or in no orbital, as between the atoms. Most metals' empty p shells aren't projected on, so their neighbours' counts and shares take in part of that weight.", "These states are calculated without spin–orbit coupling, which would split Sb 5p.", "The remaining notes are on the crystal's structure and ground state.", "r²SCAN can give a metal moments that are too large, or that the real one lacks, and can choose the wrong order.", "r²SCAN's large moments on V made several metals' volumes over 5% too large in our tests."], "caution": "The crystal's structure or ground state is in some doubt; see the notes after the results.", "values": {"filled_shells": {"Zr 4d": {"electrons_per_atom": 3.2, "centre_eV": -2.4, "lower_mark_eV": -7.0, "upper_mark_eV": -0.5}, "V 3d": {"electrons_per_atom": 4.0, "centre_eV": -1.72, "lower_mark_eV": -4.2, "upper_mark_eV": -0.4}, "Sb 5s": {"electrons_per_atom": 1.6, "centre_eV": -9.7, "lower_mark_eV": -11.3, "upper_mark_eV": -5.3}, "Sb 5p": {"electrons_per_atom": 3.5, "centre_eV": -3.31, "lower_mark_eV": -6.1, "upper_mark_eV": -1.1}}, "states_at_the_fermi_level_per_eV_per_atom": 0.53, "mean_states_per_eV_per_atom_in_ranges_from_the_fermi_level": {"−1.5 to 0 eV": 0.76, "−0.3 to 0 eV": 0.59, "0 to 0.3 eV": 0.55, "0 to 1.5 eV": 0.8}, "shares_at_the_fermi_level_percent": {"V 3d": 55, "Sb 5p": 23, "Zr 4d": 16, "Sb 5s": 2, "the rest": 4}, "states_at_the_fermi_level_per_eV_per_atom_of_its_element": {"Zr 4d": 0.71, "V 3d": 0.84, "Sb 5s": 0.019, "Sb 5p": 0.23}}, "structure": {"origin_choice": 2, "cell": {"a": 9.881, "c": 7.237}, "sites": [["Zr", "2c", 0.25, 0.25, 0.088], ["Zr", "2c", 0.25, 0.25, 0.5927], ["V", "4d", 0, 0, 0], ["V", "8i", 0.25, 0.6076, 0.1698], ["Sb", "2b", 0.75, 0.25, 0.5], ["Sb", "8i", 0.25, 0.0001, 0.8236], ["Sb", "8j", 0.0787, 0.0787, 0.3519]], "relaxed_in": "r²SCAN", "starting_structure": "a calculated one from the Materials Project"}, "ground_state": {"method": "r²SCAN", "program": "our DFT code", "energy_above_hull_meV_per_atom": 56, "magnetic_order": "antiferromagnetic"}, "notes_on_the_results": {"notes": ["Within 1.5 eV of the Fermi level the density of states, per eV and atom and averaged over about 0.1 eV, is highest (1.17) at the lower end of that range. Within 1.5 eV of the Fermi level it is lowest (0.53) at −0.50 eV.", "The remaining notes are on the crystal's structure and ground state.", "A non-collinear magnetic order, of which none was calculated, is likely to be lower.", "In its magnetic order, a distortion strains the crystal by up to 0.6% and shifts atoms by up to 0.06 Å, which is averaged out in the structure that is given."]}, "run_times": {"this_property": ["Our DFT code, r²SCAN single point with density of states (34 atoms, 80 k-points, 441-point k-mesh for the density of states, spin-polarised): 28 min on 16 vCPUs (AMD EPYC)."]}}